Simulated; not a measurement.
{"subject": "A step of wet etching: the Ge–N bond of Ge(OH)₃–NHGe(OH)₃, attacked in water by H₃PO₄, with 3 further water molecules", "context": "The cluster is a free molecule that stands for one site of the oxidised surface of a nitride of Ge, with no lattice to hold it. The etchant is met in hot phosphoric acid. Clusters and etchants are crossed systematically, so this needn't be a workable etch, and one step's rate isn't a film's etch rate.", "cluster_smiles": "[OH][Ge]([OH])([OH])[NH:2][Ge:1]([OH])([OH])[OH]", "etchant_smiles": "[OH:3]P(O)(O)=O", "numbered_atoms": "1 is the centre, 2 leaves it, and 3 or an atom like it attacks. Protons on N, O, S and halogens are free to move, so the names are of the starting forms.", "total_charge": 0, "method": {"search": "A learned potential (OrbMol-v2), with a correction for the solvent that we fitted to DFT, searched at random for the complexes, intermediates and saddles, with protons passing directly or by way of the other molecules. It kept only paths on which the named etchant breaks the named bond, though a water may bind the centre too, and which leave the cluster's other bonds whole. So an attack by another of the molecules, on another bond or on a capping group may be faster. Most of that search ran on a quicker network that we taught to copy the potential, which then refined the lowest. All structures are closed shells, so no path by way of radicals, or of the solid's own electrons and holes, was searched.", "structures_and_vibrations": "B3LYP-D4 in PySCF, in a C-PCM continuum of water with SMD's radii (but at least 2 Å for metals), then converged the lowest candidates, followed each saddle downhill to both its ends by relaxations in short steps, and gave the vibrations, by differences of its forces. Its basis is def2-SVP on H to F, and def2-TZVP on heavier atoms without the main groups' f functions, with diffuse functions on N, chalcogens and halogens. Every structure, vibration and energy here is from DFT or beyond. ", "energies": "Final energies are single points by PySCF, in the def2-TZVPD basis with density fitting, in SMD's continuum of water at 25 °C, with SMD18's radii for Br and I and at least 2 Å for each metal. Elements past Kr have def2's scalar-relativistic core potentials, and there is no other relativity, no spin–orbit coupling and no counterpoise correction. The second continuum is C-PCM, with 1.2 times the van der Waals radii (1.32 Å for H, and at least 2.4 Å for metals) and no surface tensions. The values in a vacuum are on the same structures. There most ions with two or more negative charges don't bind their last electrons, which only the basis holds in. CCSD(T) is a composite estimate of its basis limit in a vacuum, with ωB97M-V's solvation energy added: Hartree–Fock in quadruple zeta, MP2's correlation extrapolated from triple and quadruple zeta (both by PySCF), and Psi4's DLPNO-CCSD(T) less its local MP2 in triple zeta, with its normal cut-offs, but for a tight one on pairs and looser ones on triples. The bases are jun-cc-pV(n+d)Z for H, B to F and Al to Cl, cc-pwCVnZ for the d block, and aug-cc-pwCVnZ less its highest diffuse shell for the heavier p block, with core potentials from Cu on. The d block's outer cores and the heavier p block's d shells are correlated, and other cores are frozen. On 14 small reactions of ours, the local approximation was 0.014 eV (0.6% of their mean size) from canonical CCSD(T) on average, and at most 0.04 eV (3%), and bound every complex a little too weakly.", "charges_and_bond_orders": "Charges, Wiberg's bond orders (both in intrinsic atomic orbitals) and frontier levels are ωB97M-V's in SMD. Atoms are numbered by their lines in that point's own structure, and angles are in degrees.", "free_energies": "A free energy adds to each method's energy the zero-point and thermal terms of a rigid rotor and harmonic oscillator, with Grimme's free-rotor entropy for soft modes, at 1 mol/L. Each state is the lowest arrangement that was found for it, with no symmetry number or entropy of conformers, so values are for one bond. Changes of conformer and of hydrogen bonds, the moves of protons away from an intermediate's centre or within the reactants' and products' complexes, and a metal's uptake of water are all taken to be fast.", "barriers_and_rates": "The barrier is the largest rise in free energy along the path, from the separate reactants, their complex, or any intermediate that is reached before that rise's top. B3LYP-D4, with estimated thermal terms, judges which minima off the path are so reached. But where such a minimum seemed deep enough to raise the barrier, and its way in lay within about 30 kJ/mol of that top, ωB97M-V at 25 °C settles it for all methods. Every method's barrier is along the path that is lowest by ωB97M-V, which needn't be its own lowest. Rates are Eyring's, with no tunnelling or recrossing. The continuum is that of pure water at 25 °C at every temperature, which is a rough stand-in for a hot or concentrated bath, and its own entropy is counted in the energy. Bringing molecules together costs a gas's entropy here, so a barrier from the separate reactants probably grows too fast with temperature, by roughly 15 kJ/mol in 100 K, and these rates give no reliable activation energy."}, "known_errors": "These calculations missed their check against measurements, in every method. On 31 measured rates of molecules in water, ωB97M-V's barriers are 13 kJ/mol (17%) off on average, which is over a hundredfold in rate. It orders 49 of 53 clearly different pairs of molecules' rates rightly, but its differences are about as far off as the measured ones are large. Against 19 etch rates of Si, Ge and their compounds, each taken as one site's barrier, it's 27 kJ/mol (30%) off, and orders only 16 of 21 clear pairs rightly, so it doesn't predict selectivities. Its 22 activation energies are 30 kJ/mol (51%) too low on average. No molecule tested an oxidation, fluoride's attack on Si, or any bond of Si or Ge but Si–O, and nothing tested HfO₂, ZrO₂, a low-k film or any III–V compound but AlN. In our own tests, three new searches in place of the one, with an earlier and less thorough way of following them up, moved 102 barriers by 4 kJ/mol (6%) on average, 13 of them by over 10, and by at most 26. Converging and vibrating the structures again in a triple-zeta basis on every atom moved 21 smaller cases' barriers by 1.2 kJ/mol (1.4%) on average, and by at most 4. The forces leave out the grid's response. Adding it, on a finer grid, moved 34 structures' free energies by 0.3 kJ/mol on average (0.4% of a typical barrier), and by at most 3.", "separate_reactants": {"about": "The zero of every level is the cluster alone at 1 mol/L, and the etchant together with its waters at 1 mol/L, each in the continuum.", "cluster": {"centre": "Ge6", "centre's_charge": 1.75, "centre's_neighbours": [{"atoms": "Ge6–N5", "group": "NH(Ge), which leaves", "length_ang": 1.818, "bond_order": 0.82, "charge": -1.1, "hydrogen_bonds_accepted": 0}, {"atoms": "Ge6–O7", "group": "OH", "length_ang": 1.779, "bond_order": 0.77, "charge": -0.89, "hydrogen_bonds_accepted": 0, "angle_from_the_leaving_atom": 110}, {"atoms": "Ge6–O8", "group": "OH", "length_ang": 1.785, "bond_order": 0.76, "charge": -0.88, "hydrogen_bonds_accepted": 0, "angle_from_the_leaving_atom": 115}, {"atoms": "Ge6–O9", "group": "OH", "length_ang": 1.782, "bond_order": 0.76, "charge": -0.88, "hydrogen_bonds_accepted": 0, "angle_from_the_leaving_atom": 108}], "highest_filled_eV": -10.398, "lowest_empty_eV": 0.372}, "etchant_with_its_waters": {"molecules": "H₃PO₄ + 3 H₂O", "highest_filled_eV": -11.023, "imaginary_modes_counted_as_real_per_cm": ["14i"]}}, "mechanism": "associative: the centre takes a new group, and the bond breaks afterwards", "lowest_path_found": [{"point": "the reactants' complex", "molecules": "Ge₂H₈NO₆⁺ + H₂PO₄⁻ + 3 H₂O", "free_energy_at_25_C_kJ_per_mol": {"ωB97M-V": 12.6, "PBE0-D3(BJ)": -2.5, "r²SCAN-D4": -5.7, "LC-ωPBE-D3(BJ)": 11.6, "ωB97M-V in C-PCM": 29.0}, "energy_without_thermal_terms_by_ωB97M-V_kJ_per_mol": -74.3, "centre": "Ge6", "centre's_charge": 1.78, "centre's_neighbours": [{"atoms": "Ge6–N5", "group": "NH₂(Ge), which leaves", "length_ang": 1.941, "bond_order": 0.59, "charge": -0.91, "hydrogen_bonds_accepted": 0}, {"atoms": "Ge6–O7", "group": "OH", "length_ang": 1.762, "bond_order": 0.8, "charge": -0.83, "hydrogen_bonds_accepted": 1, "angle_from_the_leaving_atom": 110}, {"atoms": "Ge6–O8", "group": "OH", "length_ang": 1.756, "bond_order": 0.84, "charge": -0.87, "hydrogen_bonds_accepted": 0, "angle_from_the_leaving_atom": 107}, {"atoms": "Ge6–O9", "group": "OH", "length_ang": 1.758, "bond_order": 0.84, "charge": -0.84, "hydrogen_bonds_accepted": 0, "angle_from_the_leaving_atom": 108}]}, {"point": "saddle 1", "what": "Between the two ends of its descents, Ge6–O14 forms.", "unstable_mode_per_cm": "43i", "that_mode_mostly_changes": ["Ge6–O14"], "free_energy_at_25_C_kJ_per_mol": {"ωB97M-V": 14.9, "PBE0-D3(BJ)": 8.2, "r²SCAN-D4": 0.8, "LC-ωPBE-D3(BJ)": 16.6, "ωB97M-V in C-PCM": 22.1}, "energy_without_thermal_terms_by_ωB97M-V_kJ_per_mol": -71.9, "centre": "Ge6", "centre's_charge": 1.76, "centre's_neighbours": [{"atoms": "Ge6–N5", "group": "NH₂(Ge), which leaves", "length_ang": 1.923, "bond_order": 0.62, "charge": -0.89, "hydrogen_bonds_accepted": 0}, {"atoms": "Ge6–O7", "group": "OH", "length_ang": 1.772, "bond_order": 0.77, "charge": -0.82, "hydrogen_bonds_accepted": 1, "angle_from_the_leaving_atom": 113}, {"atoms": "Ge6–O8", "group": "OH", "length_ang": 1.764, "bond_order": 0.81, "charge": -0.84, "hydrogen_bonds_accepted": 0, "angle_from_the_leaving_atom": 111}, {"atoms": "Ge6–O9", "group": "OH", "length_ang": 1.767, "bond_order": 0.81, "charge": -0.86, "hydrogen_bonds_accepted": 0, "angle_from_the_leaving_atom": 99}, {"atoms": "Ge6–O14", "group": "O(P)", "length_ang": 2.801, "bond_order": 0.08, "charge": -1.05, "hydrogen_bonds_accepted": 1, "angle_from_the_leaving_atom": 74}]}, {"point": "intermediate 1", "what": "an adduct", "molecules": "Ge₂H₁₀PNO₁₀ + 3 H₂O", "free_energy_at_25_C_kJ_per_mol": {"ωB97M-V": -9.7, "PBE0-D3(BJ)": -16.5, "r²SCAN-D4": -28.0, "LC-ωPBE-D3(BJ)": -8.7, "ωB97M-V in C-PCM": -14.0}, "energy_without_thermal_terms_by_ωB97M-V_kJ_per_mol": -95.6, "centre": "Ge6", "centre's_charge": 1.73, "centre's_neighbours": [{"atoms": "Ge6–N5", "group": "NH₂(Ge), which leaves", "length_ang": 2.096, "bond_order": 0.43, "charge": -0.89, "hydrogen_bonds_accepted": 0}, {"atoms": "Ge6–O7", "group": "OH", "length_ang": 1.81, "bond_order": 0.71, "charge": -0.84, "hydrogen_bonds_accepted": 1, "angle_from_the_leaving_atom": 85}, {"atoms": "Ge6–O8", "group": "OH", "length_ang": 1.851, "bond_order": 0.64, "charge": -0.85, "hydrogen_bonds_accepted": 1, "angle_from_the_leaving_atom": 176}, {"atoms": "Ge6–O9", "group": "OH", "length_ang": 1.794, "bond_order": 0.76, "charge": -0.87, "hydrogen_bonds_accepted": 0, "angle_from_the_leaving_atom": 85}, {"atoms": "Ge6–O14", "group": "O(P)", "length_ang": 1.826, "bond_order": 0.6, "charge": -0.95, "hydrogen_bonds_accepted": 0, "angle_from_the_leaving_atom": 85}]}, {"point": "saddle 2", "what": "Between the two ends of its descents, Ge6–N5 breaks.", "unstable_mode_per_cm": "61i", "that_mode_mostly_changes": ["N5–Ge6"], "free_energy_at_25_C_kJ_per_mol": {"ωB97M-V": 5.8, "PBE0-D3(BJ)": -0.2, "r²SCAN-D4": -8.0, "LC-ωPBE-D3(BJ)": 8.4, "ωB97M-V in C-PCM": 2.2}, "energy_without_thermal_terms_by_ωB97M-V_kJ_per_mol": -73.1, "centre": "Ge6", "centre's_charge": 1.77, "centre's_neighbours": [{"atoms": "Ge6–N5", "group": "NH₂(Ge), which leaves", "length_ang": 2.835, "bond_order": 0.11, "charge": -0.96, "hydrogen_bonds_accepted": 0}, {"atoms": "Ge6–O7", "group": "OH", "length_ang": 1.783, "bond_order": 0.75, "charge": -0.82, "hydrogen_bonds_accepted": 1, "angle_from_the_leaving_atom": 75}, {"atoms": "Ge6–O8", "group": "OH", "length_ang": 1.779, "bond_order": 0.77, "charge": -0.85, "hydrogen_bonds_accepted": 1, "angle_from_the_leaving_atom": 177}, {"atoms": "Ge6–O9", "group": "OH", "length_ang": 1.759, "bond_order": 0.82, "charge": -0.84, "hydrogen_bonds_accepted": 0, "angle_from_the_leaving_atom": 77}, {"atoms": "Ge6–O14", "group": "O(P)", "length_ang": 1.799, "bond_order": 0.64, "charge": -0.94, "hydrogen_bonds_accepted": 0, "angle_from_the_leaving_atom": 74}]}, {"point": "the products' complex", "molecules": "GeH₄PO₇⁻ + GeH₆NO₃⁺ + 3 H₂O", "free_energy_at_25_C_kJ_per_mol": {"ωB97M-V": -26.3, "PBE0-D3(BJ)": -39.0, "r²SCAN-D4": -45.3, "LC-ωPBE-D3(BJ)": -28.8, "ωB97M-V in C-PCM": -17.5}, "energy_without_thermal_terms_by_ωB97M-V_kJ_per_mol": -108.1, "centre": "Ge6", "centre's_charge": 1.79, "centre's_neighbours": [{"atoms": "Ge6–N5", "group": "NH₃(Ge), which leaves", "length_ang": 3.835, "bond_order": 0, "charge": -0.76, "hydrogen_bonds_accepted": 0}, {"atoms": "Ge6–O7", "group": "OH", "length_ang": 1.766, "bond_order": 0.8, "charge": -0.86, "hydrogen_bonds_accepted": 1}, {"atoms": "Ge6–O8", "group": "OH", "length_ang": 1.771, "bond_order": 0.77, "charge": -0.85, "hydrogen_bonds_accepted": 1}, {"atoms": "Ge6–O9", "group": "OH", "length_ang": 1.763, "bond_order": 0.81, "charge": -0.86, "hydrogen_bonds_accepted": 0}, {"atoms": "Ge6–O14", "group": "O(P)", "length_ang": 1.786, "bond_order": 0.69, "charge": -0.95, "hydrogen_bonds_accepted": 0}]}], "barrier": {"at_25_C_kJ_per_mol": {"ωB97M-V": 15.5, "PBE0-D3(BJ)": 16.3, "r²SCAN-D4": 20.0, "LC-ωPBE-D3(BJ)": 17.1, "ωB97M-V in C-PCM": 29.0}, "range_over_the_methods_kJ_per_mol": 13.5, "that_range_as_percent_of_ωB97M-V's_barrier": 87, "by_ωB97M-V_it_runs": "from intermediate 1 to saddle 2", "its_parts_by_ωB97M-V_kJ_per_mol": {"energy_in_a_vacuum": 13.3, "the_continuum": 9.2, "zero_point_energy": -6.1, "thermal_enthalpy": 0.8, "minus_T_times_entropy": -1.7}, "the_same_rise_by_the_structures'_B3LYP-D4_kJ_per_mol": 13.3}, "rates": [{"celsius": 25, "barrier_by_ωB97M-V_kJ_per_mol": 15.5, "log10_of_the_rate_per_second_with_1_mol_per_L_of_etchant": {"ωB97M-V": 10.1, "PBE0-D3(BJ)": 9.9, "r²SCAN-D4": 9.3, "LC-ωPBE-D3(BJ)": 9.8, "ωB97M-V in C-PCM": 7.7}}, {"celsius": 80, "barrier_by_ωB97M-V_kJ_per_mol": 28.5, "log10_of_the_rate_per_second_with_1_mol_per_L_of_etchant": {"ωB97M-V": 8.7, "PBE0-D3(BJ)": 9.7, "r²SCAN-D4": 9.9, "LC-ωPBE-D3(BJ)": 8.4, "ωB97M-V in C-PCM": 6.6}}, {"celsius": 160, "barrier_by_ωB97M-V_kJ_per_mol": 48.3, "log10_of_the_rate_per_second_with_1_mol_per_L_of_etchant": {"ωB97M-V": 7.1, "PBE0-D3(BJ)": 7.9, "r²SCAN-D4": 8.8, "LC-ωPBE-D3(BJ)": 6.9, "ωB97M-V in C-PCM": 5.5}}], "other_minima": [{"point": "intermediate 2", "what": "an adduct", "molecules": "Ge₂H₁₀PNO₁₀ + 3 H₂O", "free_energy_at_25_C_kJ_per_mol": {"ωB97M-V": 3.5, "PBE0-D3(BJ)": -4.0, "r²SCAN-D4": -14.9, "LC-ωPBE-D3(BJ)": 3.8, "ωB97M-V in C-PCM": 10.8}, "energy_without_thermal_terms_by_ωB97M-V_kJ_per_mol": -87.6, "centre": "Ge6", "centre's_charge": 1.73, "centre's_neighbours": [{"atoms": "Ge6–N5", "group": "NH₂(Ge), which leaves", "length_ang": 2.043, "bond_order": 0.48, "charge": -0.89, "hydrogen_bonds_accepted": 0}, {"atoms": "Ge6–O7", "group": "OH", "length_ang": 1.793, "bond_order": 0.74, "charge": -0.83, "hydrogen_bonds_accepted": 1, "angle_from_the_leaving_atom": 89}, {"atoms": "Ge6–O8", "group": "OH₂", "length_ang": 1.985, "bond_order": 0.45, "charge": -0.7, "hydrogen_bonds_accepted": 0, "angle_from_the_leaving_atom": 177}, {"atoms": "Ge6–O9", "group": "OH", "length_ang": 1.78, "bond_order": 0.79, "charge": -0.86, "hydrogen_bonds_accepted": 0, "angle_from_the_leaving_atom": 87}, {"atoms": "Ge6–O14", "group": "O(P)", "length_ang": 1.79, "bond_order": 0.67, "charge": -0.96, "hydrogen_bonds_accepted": 0, "angle_from_the_leaving_atom": 89}]}], "net_reaction": {"about": "That bond's reaction with the neutral reagent, between separate molecules in the continuum with no explicit water, each at 1 mol/L but for water, which is pure. Against eight measured equilibria, ωB97M-V's net reactions are 28 kJ/mol (109%) too favourable for the four in which HF replaces a borate's OH, and 6 (47%) off on average for the rest.", "smiles": "O=P(O)(O)O + [OH][Ge]([OH])([OH])[NH][Ge]([OH])([OH])[OH] >> O=P(O)(O)[O][Ge]([OH])([OH])[OH] + [NH2][Ge]([OH])([OH])[OH]", "free_energy_at_25_C_kJ_per_mol": {"ωB97M-V": -16.4, "PBE0-D3(BJ)": -14.6, "r²SCAN-D4": -17.9, "LC-ωPBE-D3(BJ)": -14.2, "CCSD(T)": -14.5, "ωB97M-V in C-PCM": -15.4}, "energy_without_thermal_terms_by_ωB97M-V_kJ_per_mol": -14.5}, "other_saddles_or_held_points": {"about": "These are the structures' own B3LYP-D4 energies, with no thermal terms, above the reactants' complex. None is on the paths above.", "list": [{"between": ["intermediate 2", "intermediate 1"], "is_a_saddle": true, "energy_kJ_per_mol": 7.9, "changing_bonds_ang": ["O–H 1.34", "O–H 1.45", "O–H 1.06", "O–H 1.11"]}, {"between": ["the reactants' complex", "an adduct"], "is_a_saddle": true, "energy_kJ_per_mol": 35.4, "changing_bonds_ang": ["Ge–O 2.42"]}, {"between": ["intermediate 2", "an adduct"], "is_a_saddle": true, "energy_kJ_per_mol": 37.4, "changing_bonds_ang": ["N–H 1.34", "O–H 1.18"]}, {"between": ["an adduct", "an adduct"], "is_a_saddle": true, "energy_kJ_per_mol": 48.4, "changing_bonds_ang": ["O–H 1.18", "O–H 1.24"]}, {"between": ["intermediate 1", "an adduct"], "is_a_saddle": true, "energy_kJ_per_mol": 52.9, "changing_bonds_ang": ["N–H 1.30", "O–H 1.22"]}]}, "starts_in_the_search": 11008, "series": ["M(OH)₃–NHM(OH)₃, in which what changes is the element M", "Ge(OH)₃–NHGe(OH)₃ with each etchant"], "structures_ang": {"the separate cluster": ["O 1.859 0.917 -0.217", "Ge 1.370 -0.513 0.744", "O 1.981 -0.471 2.413", "O 2.193 -1.984 0.176", "N -0.439 -0.484 0.628", "Ge -1.509 0.432 -0.521", "O -0.510 1.445 -1.589", "O -2.588 -0.574 -1.525", "O -2.645 1.405 0.446", "H 2.781 0.889 -0.519", "H 1.577 0.241 2.935", "H 1.927 -2.224 -0.727", "H -0.925 -1.120 1.261", "H 0.423 1.443 -1.276", "H -2.097 -1.132 -2.151", "H -3.398 1.728 -0.077"], "the reactants' complex": ["O -2.237 1.746 1.467", "Ge -0.856 1.647 0.396", "O 0.601 1.281 1.335", "O -0.867 3.142 -0.509", "N -1.140 0.121 -0.776", "Ge 0.065 -0.368 -2.217", "O 1.454 0.715 -2.219", "O 0.465 -2.062 -1.983", "O -0.743 -0.058 -3.748", "O -1.043 -1.999 1.054", "P 0.360 -2.205 1.571", "O 0.480 -3.553 2.418", "O 0.697 -1.094 2.666", "O 1.437 -2.265 0.516", "O 2.667 0.106 0.071", "O 0.989 3.393 -2.392", "O -2.765 -0.608 2.597", "H -2.456 0.877 1.916", "H 1.402 1.004 0.812", "H -0.139 3.252 -1.188", "H -2.079 0.227 -1.188", "H 2.038 0.542 -1.429", "H 0.844 -2.216 -1.069", "H -1.527 -0.616 -3.892", "H -3.665 -0.912 2.404", "H -0.221 -3.681 3.080", "H 0.607 -0.173 2.302", "H 3.600 0.162 0.325", "H 2.360 -0.818 0.266", "H 1.254 2.442 -2.403", "H -1.191 -0.717 -0.134", "H 1.779 3.876 -2.103", "H -2.169 -1.191 2.057"], "saddle 1": ["O -2.136 1.944 1.020", "Ge -0.770 1.703 -0.049", "O 0.778 1.491 0.784", "O -0.791 3.022 -1.196", "N -1.078 0.015 -0.982", "Ge 0.150 -0.624 -2.317", "O 1.717 0.201 -2.263", "O 0.173 -2.387 -2.374", "O -0.689 -0.054 -3.764", "O -0.842 -1.881 1.080", "P 0.664 -1.989 1.134", "O 1.148 -3.470 0.778", "O 1.198 -1.785 2.611", "O 1.376 -1.079 0.159", "O 0.435 0.576 3.473", "O 1.433 2.942 -2.674", "O -2.132 -0.155 2.706", "H -2.222 1.200 1.679", "H 1.156 0.592 0.586", "H 0.040 3.047 -1.755", "H -2.005 0.078 -1.428", "H 2.180 -0.053 -1.442", "H 0.768 -2.786 -1.716", "H -0.228 -0.275 -4.589", "H -2.926 -0.523 3.120", "H 0.656 -4.177 1.231", "H 0.943 -0.884 3.004", "H -0.532 0.407 3.436", "H 0.605 1.078 2.647", "H 1.659 1.994 -2.540", "H -1.153 -0.728 -0.237", "H 2.161 3.437 -2.269", "H -1.737 -0.876 2.147"], "intermediate 1": ["O -2.361 1.190 -0.498", "Ge -0.985 2.148 -1.085", "O 0.000 2.858 0.181", "O -1.519 3.567 -1.996", "N 0.023 0.957 -2.176", "Ge 0.314 -1.035 -1.593", "O -1.494 -1.128 -1.570", "O 0.603 -2.754 -0.973", "O 1.256 -1.163 -3.114", "O -0.132 -1.109 1.824", "P 1.143 -0.315 1.387", "O 2.368 -1.135 1.900", "O 1.178 1.088 1.902", "O 1.209 -0.314 -0.175", "O -0.737 2.046 3.636", "O -2.225 0.305 2.127", "O 2.689 -3.309 0.584", "H -2.260 0.266 -0.848", "H 0.423 2.204 0.796", "H -2.167 3.352 -2.687", "H 0.957 1.362 -2.315", "H -1.792 -1.981 -1.214", "H 0.274 -3.432 -1.583", "H 1.665 -2.041 -3.184", "H -1.004 -0.553 1.930", "H 2.548 -2.018 1.400", "H -0.408 0.936 -3.110", "H -0.847 2.990 3.448", "H 0.021 1.760 3.073", "H -1.854 1.017 2.703", "H -2.348 0.723 1.244", "H 3.509 -3.304 0.065", "H 1.952 -3.179 -0.076"], "saddle 2": ["O -2.280 1.524 -0.619", "Ge -0.973 2.718 -0.856", "O -0.312 3.283 0.685", "O -1.845 4.110 -1.555", "N 0.299 1.942 -1.940", "Ge 0.665 -0.807 -1.348", "O -1.073 -0.653 -1.712", "O 0.984 -2.527 -1.025", "O 1.846 -0.505 -2.617", "O -0.491 -0.845 1.900", "P 0.826 -0.010 1.699", "O 1.970 -0.863 2.326", "O 0.751 1.351 2.289", "O 1.106 0.080 0.154", "O -0.894 -3.352 0.715", "O -2.653 0.482 1.842", "O 2.923 -2.761 0.899", "H -1.987 0.665 -1.012", "H 0.084 2.570 1.250", "H -1.257 4.862 -1.734", "H 1.203 2.407 -1.817", "H -1.523 -1.513 -1.630", "H 0.283 -2.925 -0.437", "H 1.835 0.417 -2.918", "H -1.374 -0.298 1.894", "H 2.369 -1.626 1.759", "H 0.036 2.039 -2.925", "H -0.799 -2.538 1.255", "H -0.608 -4.076 1.293", "H -2.658 1.163 2.533", "H -2.583 0.973 0.982", "H 3.807 -2.548 0.561", "H 2.325 -2.741 0.111"], "the products' complex": ["O 1.051 -3.875 3.184", "Ge 0.579 -2.450 2.253", "O -1.158 -2.225 2.322", "O 1.602 -1.092 2.660", "N 1.035 -3.049 0.469", "Ge 0.756 0.148 -1.632", "O 0.066 1.349 -2.727", "O -0.223 -1.312 -1.411", "O 2.365 -0.315 -2.184", "O 0.601 1.313 2.381", "P 0.252 1.748 0.988", "O -1.209 1.687 0.603", "O 0.818 3.217 0.779", "O 1.107 0.850 -0.028", "O 0.837 3.910 -1.771", "O -2.170 -0.761 0.335", "O -2.312 2.097 -1.829", "H 1.055 -3.719 4.143", "H -1.542 -1.657 1.594", "H 1.181 -0.183 2.538", "H 2.052 -3.024 0.321", "H -0.887 1.566 -2.497", "H -1.038 -1.139 -0.861", "H 2.379 -0.599 -3.113", "H -3.025 1.446 -1.910", "H 0.792 3.534 -0.178", "H 0.722 -4.016 0.317", "H 0.612 3.064 -2.219", "H 0.122 4.520 -2.012", "H -3.124 -0.780 0.167", "H -1.914 0.193 0.483", "H 0.590 -2.446 -0.264", "H -1.974 2.000 -0.901"], "intermediate 2": ["O -2.373 1.475 -0.576", "Ge -1.008 2.593 -0.804", "O -0.312 3.217 0.672", "O -1.502 4.054 -1.668", "N 0.255 1.594 -1.835", "Ge 0.679 -0.330 -1.291", "O -1.054 -0.736 -1.505", "O 1.132 -2.212 -0.855", "O 1.892 -0.343 -2.593", "O -0.430 -0.763 1.950", "P 0.919 0.095 1.860", "O 2.022 -0.724 2.466", "O 0.669 1.474 2.412", "O 1.218 0.283 0.302", "O -1.040 -2.944 0.396", "O -2.664 0.579 2.007", "O 3.135 -2.409 0.737", "H -2.112 0.584 -0.921", "H 0.044 2.529 1.314", "H -1.979 3.863 -2.493", "H 1.146 2.109 -1.840", "H -1.313 -1.574 -1.075", "H 0.383 -2.677 -0.374", "H 2.302 -1.218 -2.689", "H -1.282 -0.215 1.983", "H 2.809 -1.768 1.432", "H -0.062 1.588 -2.814", "H -0.895 -2.308 1.133", "H -1.224 -3.809 0.793", "H -2.616 1.310 2.643", "H -2.657 1.008 1.119", "H 3.948 -2.019 0.380", "H 1.969 -2.306 -0.265"]}, "run_times": ["search by a learned potential (OrbMol-v2) plus a model of solvation (33 atoms): 907 s on 32 vCPUs (AMD EPYC).", "convergence of saddles, with the descents to their ends, by B3LYP-D4 in C-PCM water, in PySCF, 7 runs (33 atoms): 782 to 1,760 s each on 16 vCPUs (AMD EPYC).", "relaxation of the lowest candidates by B3LYP-D4 in C-PCM water, in PySCF, 4 runs (33 atoms): 759 to 1,130 s each on 16 vCPUs (AMD EPYC).", "vibrations by B3LYP-D4 in C-PCM water, in PySCF, 12 runs (33 atoms): 803 to 1,429 s each on 32 vCPUs (AMD EPYC, Intel Xeon).", "search by a learned potential (OrbMol-v2) plus a model of solvation, 3 runs (14 to 17 atoms): 131 to 428 s each on 16 vCPUs (AMD EPYC, Intel Xeon).", "relaxation of the lowest candidates by B3LYP-D4 in C-PCM water, in PySCF, 2 runs (14 to 16 atoms): 223 to 247 s each on 8 vCPUs (AMD EPYC, Intel Xeon).", "vibrations by B3LYP-D4 in C-PCM water, in PySCF, 3 runs (14 to 17 atoms): 212 to 286 s each on 16 vCPUs (AMD EPYC, Intel Xeon).", "relaxation of the lowest candidates by B3LYP-D4 in C-PCM water, in PySCF, 3 runs (8 to 17 atoms): 66 to 276 s each on 4 vCPUs (AMD EPYC).", "search by a learned potential (OrbMol-v2) plus a model of solvation, 2 runs (8 to 10 atoms): 161 to 231 s each on 4 vCPUs (AMD EPYC).", "vibrations by B3LYP-D4 in C-PCM water, in PySCF, 2 runs (8 to 10 atoms): 79 to 147 s each on 4 vCPUs (AMD EPYC).", "def2-TZVPD single points in PySCF, in four functionals in SMD water, and in ωB97M-V also in C-PCM and a vacuum, 6 runs (33 atoms): 651 to 930 s each on 16 vCPUs (AMD EPYC, Intel Xeon).", "def2-TZVPD single points in PySCF, in four functionals in SMD water, and in ωB97M-V also in C-PCM and a vacuum, 5 runs (8 to 17 atoms): 117 to 407 s each on 4 vCPUs (AMD EPYC, Intel Xeon)."]}